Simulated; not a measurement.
{"formula": "Cu2ZrTe2S", "space_group": "C2/m", "property": "spin–orbit splittings at the band edges", "method": {"name": "r²SCAN with spin–orbit coupling", "program": "dft", "known_error": "In our tests on 11 semiconductors with no atom heavier than tellurium, r²SCAN's split-off energies were typically 5% under the measured ones (in Carrier and Wei, arXiv:cond-mat/0403409), while its gaps are usually too narrow, and its spin splittings have had only one test against measurement (Sakano et al., arXiv:1205.3005)."}, "notes": ["The bands, and so the gap, were made self-consistent with spin–orbit coupling, with no atom moved.", "The crystal has an inversion, which with time reversal keeps every level twofold, so no band's spins are split.", "Coordinates of k are in the reciprocal axes of the conventional cell.", "The remaining notes are on the crystal's structure and ground state.", "r²SCAN puts Cu's and Ag's filled d levels too high, so such a compound's gap is typically 0.6 to 1.1 eV too narrow, and can close."], "caution": "Some of these results are doubtful; see the notes after them.", "structure": {"cell": {"a": 19.664, "b": 4.011, "c": 7.251, "beta": 98.59}, "sites": [["Cu", "4i", 0.0419, 0, 0.1623], ["Cu", "4i", 0.2868, 0, 0.5774], ["Zr", "4i", 0.3614, 0, 0.9519], ["Te", "4i", 0.25, 0, 0.2182], ["Te", "4i", 0.4204, 0, 0.625], ["S", "4i", 0.0811, 0, 0.8781]], "relaxed_in": "r²SCAN", "starting_structure": "a calculated one from the Open Quantum Materials Database"}, "values": {"r²SCAN_gap_without_the_coupling_eV": 0.38, "r²SCAN_gap_with_the_coupling_eV": 0.32, "valence_top_at": "Γ", "conduction_bottom_at": "zone-boundary point k = (0, 0, 0.5)", "valence_spin_splitting_meV": 0, "valence_spin_splitting_coefficient_α_eV_Å": 0, "conduction_spin_splitting_meV": 0, "conduction_spin_splitting_coefficient_α_eV_Å": 0}, "ground_state": {"method": "r²SCAN", "program": "dft", "energy_above_hull_meV_per_atom": 9, "magnetic_order": "none"}, "notes_on_the_results": {"notes": ["In so narrow a gap the coupling may have inverted the bands, which this calculation doesn't check.", "Without the coupling, neither edge is a threefold level that lies clear of the other bands, so no split-off energy is given."]}, "run_times": {"this_property": ["r²SCAN+SOC single point with band energies (12 atoms, 60 k-points, with a search for the band edges over many further k-points): 23 s on 16 vCPUs (AMD EPYC)."]}}